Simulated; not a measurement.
{"subject": "A step of wet etching: the Ge–O bond of GeF₃–OSiH₃, attacked in water by HF, with 3 further water molecules", "context": "The cluster is a free molecule that stands for one site of SiGe's oxide, with no lattice to hold it. The etchant is met in dilute HF. Clusters and etchants are crossed systematically, so this needn't be a workable etch, and one step's rate isn't a film's etch rate.", "cluster_smiles": "[F][Ge:1]([F])([F])[O:2][SiH3]", "etchant_smiles": "[FH:3]", "numbered_atoms": "1 is the centre, 2 leaves it, and 3 or an atom like it attacks. Protons on N, O, S and halogens are free to move, so the names are of the starting forms.", "total_charge": 0, "method": {"search": "A learned potential (OrbMol-v2), with a correction for the solvent that we fitted to DFT, searched at random for the complexes, intermediates and saddles, with protons passing directly or by way of the other molecules. It kept only paths on which the named etchant breaks the named bond, though a water may bind the centre too, and which leave the cluster's other bonds whole. So an attack by another of the molecules, on another bond or on a capping group may be faster. Most of that search ran on a quicker network that we taught to copy the potential, which then refined the lowest. All structures are closed shells, so no path by way of radicals, or of the solid's own electrons and holes, was searched.", "structures_and_vibrations": "B3LYP-D4 in PySCF, in a C-PCM continuum of water with SMD's radii (but at least 2 Å for metals), then converged the lowest candidates, followed each saddle downhill to both its ends by relaxations in short steps, and gave the vibrations, by differences of its forces. Its basis is def2-SVP on H to F, and def2-TZVP on heavier atoms without the main groups' f functions, with diffuse functions on N, chalcogens and halogens. Every structure, vibration and energy here is from DFT or beyond. ", "energies": "Final energies are single points by PySCF, in the def2-TZVPD basis with density fitting, in SMD's continuum of water at 25 °C, with SMD18's radii for Br and I and at least 2 Å for each metal. Elements past Kr have def2's scalar-relativistic core potentials, and there is no other relativity, no spin–orbit coupling and no counterpoise correction. The second continuum is C-PCM, with 1.2 times the van der Waals radii (1.32 Å for H, and at least 2.4 Å for metals) and no surface tensions. The values in a vacuum are on the same structures. There most ions with two or more negative charges don't bind their last electrons, which only the basis holds in. CCSD(T) is a composite estimate of its basis limit in a vacuum, with ωB97M-V's solvation energy added: Hartree–Fock in quadruple zeta, MP2's correlation extrapolated from triple and quadruple zeta (both by PySCF), and Psi4's DLPNO-CCSD(T) less its local MP2 in triple zeta, with its normal cut-offs, but for a tight one on pairs and looser ones on triples. The bases are jun-cc-pV(n+d)Z for H, B to F and Al to Cl, cc-pwCVnZ for the d block, and aug-cc-pwCVnZ less its highest diffuse shell for the heavier p block, with core potentials from Cu on. The d block's outer cores and the heavier p block's d shells are correlated, and other cores are frozen. On 14 small reactions of ours, the local approximation was 0.014 eV (0.6% of their mean size) from canonical CCSD(T) on average, and at most 0.04 eV (3%), and bound every complex a little too weakly.", "charges_and_bond_orders": "Charges, Wiberg's bond orders (both in intrinsic atomic orbitals) and frontier levels are ωB97M-V's in SMD. Atoms are numbered by their lines in that point's own structure, and angles are in degrees.", "free_energies": "A free energy adds to each method's energy the zero-point and thermal terms of a rigid rotor and harmonic oscillator, with Grimme's free-rotor entropy for soft modes, at 1 mol/L. Each state is the lowest arrangement that was found for it, with no symmetry number or entropy of conformers, so values are for one bond. Changes of conformer and of hydrogen bonds, the moves of protons away from an intermediate's centre or within the reactants' and products' complexes, and a metal's uptake of water are all taken to be fast.", "barriers_and_rates": "The barrier is the largest rise in free energy along the path, from the separate reactants, their complex, or any intermediate that is reached before that rise's top. B3LYP-D4, with estimated thermal terms, judges which minima off the path are so reached. But where such a minimum seemed deep enough to raise the barrier, and its way in lay within about 30 kJ/mol of that top, ωB97M-V at 25 °C settles it for all methods. Every method's barrier is along the path that is lowest by ωB97M-V, which needn't be its own lowest. Rates are Eyring's, with no tunnelling or recrossing. The continuum is that of pure water at 25 °C at every temperature, which is a rough stand-in for a hot or concentrated bath, and its own entropy is counted in the energy. Bringing molecules together costs a gas's entropy here, so a barrier from the separate reactants probably grows too fast with temperature, by roughly 15 kJ/mol in 100 K, and these rates give no reliable activation energy."}, "known_errors": "These calculations missed their check against measurements, in every method. On 31 measured rates of molecules in water, ωB97M-V's barriers are 13 kJ/mol (17%) off on average, which is over a hundredfold in rate. It orders 49 of 53 clearly different pairs of molecules' rates rightly, but its differences are about as far off as the measured ones are large. Against 19 etch rates of Si, Ge and their compounds, each taken as one site's barrier, it's 27 kJ/mol (30%) off, and orders only 16 of 21 clear pairs rightly, so it doesn't predict selectivities. Its 22 activation energies are 30 kJ/mol (51%) too low on average. No molecule tested an oxidation, fluoride's attack on Si, or any bond of Si or Ge but Si–O, and nothing tested HfO₂, ZrO₂, a low-k film or any III–V compound but AlN. In our own tests, three new searches in place of the one, with an earlier and less thorough way of following them up, moved 102 barriers by 4 kJ/mol (6%) on average, 13 of them by over 10, and by at most 26. Converging and vibrating the structures again in a triple-zeta basis on every atom moved 21 smaller cases' barriers by 1.2 kJ/mol (1.4%) on average, and by at most 4. The forces leave out the grid's response. Adding it, on a finer grid, moved 34 structures' free energies by 0.3 kJ/mol on average (0.4% of a typical barrier), and by at most 3.", "separate_reactants": {"about": "The zero of every level is the cluster alone at 1 mol/L, and the etchant together with its waters at 1 mol/L, each in the continuum.", "cluster": {"centre": "Ge2", "centre's_charge": 2.02, "centre's_neighbours": [{"atoms": "Ge2–O5", "group": "O(Si), which leaves", "length_ang": 1.712, "bond_order": 0.84, "charge": -0.96, "hydrogen_bonds_accepted": 0}, {"atoms": "Ge2–F1", "group": "F", "length_ang": 1.731, "bond_order": 0.68, "charge": -0.54, "hydrogen_bonds_accepted": 0, "angle_from_the_leaving_atom": 114}, {"atoms": "Ge2–F3", "group": "F", "length_ang": 1.728, "bond_order": 0.68, "charge": -0.54, "hydrogen_bonds_accepted": 0, "angle_from_the_leaving_atom": 111}, {"atoms": "Ge2–F4", "group": "F", "length_ang": 1.729, "bond_order": 0.68, "charge": -0.54, "hydrogen_bonds_accepted": 0, "angle_from_the_leaving_atom": 112}], "highest_filled_eV": -11.605, "lowest_empty_eV": 0.129, "imaginary_modes_counted_as_real_per_cm": ["8i"]}, "etchant_with_its_waters": {"molecules": "HF + 3 H₂O", "highest_filled_eV": -11.694}}, "mechanism": "associative: the centre takes a new group, and the bond breaks afterwards", "lowest_path_found": [{"point": "held point 1", "what": "No lower saddle was found for this part, in which Ge2–F7 forms, H14 moves from F7 to O8 and H15 moves from O8 to O9. In its place this is the structure relaxed with Ge2–F7 held apart, from which DFT falls to the bonded side when it's let go.", "force_left_on_that_bond_eV_per_ang": 0.05, "free_energy_at_25_C_kJ_per_mol": {"ωB97M-V": 30.1, "PBE0-D3(BJ)": 31.9, "r²SCAN-D4": 26.3, "LC-ωPBE-D3(BJ)": 31.7, "ωB97M-V in C-PCM": 35.6}, "energy_without_thermal_terms_by_ωB97M-V_kJ_per_mol": -23.1, "centre": "Ge2", "centre's_charge": 2.0, "centre's_neighbours": [{"atoms": "Ge2–O5", "group": "O(Si), which leaves", "length_ang": 1.71, "bond_order": 0.85, "charge": -0.95, "hydrogen_bonds_accepted": 0}, {"atoms": "Ge2–F1", "group": "F", "length_ang": 1.73, "bond_order": 0.68, "charge": -0.54, "hydrogen_bonds_accepted": 0, "angle_from_the_leaving_atom": 115}, {"atoms": "Ge2–F3", "group": "F", "length_ang": 1.731, "bond_order": 0.68, "charge": -0.54, "hydrogen_bonds_accepted": 0, "angle_from_the_leaving_atom": 111}, {"atoms": "Ge2–F4", "group": "F", "length_ang": 1.727, "bond_order": 0.68, "charge": -0.54, "hydrogen_bonds_accepted": 0, "angle_from_the_leaving_atom": 113}, {"atoms": "Ge2–F7", "group": "FH", "length_ang": 3.368, "bond_order": 0, "charge": -0.56, "hydrogen_bonds_accepted": 1, "angle_from_the_leaving_atom": 68}]}, {"point": "intermediate 1", "what": "an adduct", "molecules": "GeSiH₃OF₄⁻ + H₃O⁺ + 2 H₂O", "free_energy_at_25_C_kJ_per_mol": {"ωB97M-V": -26.3, "PBE0-D3(BJ)": -23.1, "r²SCAN-D4": -35.8, "LC-ωPBE-D3(BJ)": -21.8, "ωB97M-V in C-PCM": -13.9}, "energy_without_thermal_terms_by_ωB97M-V_kJ_per_mol": -94.6, "centre": "Ge2", "centre's_charge": 1.92, "centre's_neighbours": [{"atoms": "Ge2–O5", "group": "O(Si), which leaves", "length_ang": 1.79, "bond_order": 0.69, "charge": -0.96, "hydrogen_bonds_accepted": 1}, {"atoms": "Ge2–F1", "group": "F", "length_ang": 1.812, "bond_order": 0.54, "charge": -0.6, "hydrogen_bonds_accepted": 0, "angle_from_the_leaving_atom": 92}, {"atoms": "Ge2–F3", "group": "F", "length_ang": 1.82, "bond_order": 0.53, "charge": -0.59, "hydrogen_bonds_accepted": 1, "angle_from_the_leaving_atom": 92}, {"atoms": "Ge2–F4", "group": "F", "length_ang": 1.779, "bond_order": 0.59, "charge": -0.56, "hydrogen_bonds_accepted": 1, "angle_from_the_leaving_atom": 117}, {"atoms": "Ge2–F7", "group": "F", "length_ang": 1.767, "bond_order": 0.62, "charge": -0.57, "hydrogen_bonds_accepted": 0, "angle_from_the_leaving_atom": 122}]}, {"point": "saddle 1", "what": "Between the two ends of its descents, Ge2–O10 forms and H18 moves from O8 to O9.", "unstable_mode_per_cm": "57i", "that_mode_mostly_changes": ["Ge2–O10"], "free_energy_at_25_C_kJ_per_mol": {"ωB97M-V": -17.1, "PBE0-D3(BJ)": -11.1, "r²SCAN-D4": -26.4, "LC-ωPBE-D3(BJ)": -13.6, "ωB97M-V in C-PCM": -10.3}, "energy_without_thermal_terms_by_ωB97M-V_kJ_per_mol": -81.3, "centre": "Ge2", "centre's_charge": 1.91, "centre's_neighbours": [{"atoms": "Ge2–O5", "group": "O(Si), which leaves", "length_ang": 1.796, "bond_order": 0.68, "charge": -0.96, "hydrogen_bonds_accepted": 1}, {"atoms": "Ge2–F1", "group": "F", "length_ang": 1.822, "bond_order": 0.53, "charge": -0.61, "hydrogen_bonds_accepted": 0, "angle_from_the_leaving_atom": 90}, {"atoms": "Ge2–F3", "group": "F", "length_ang": 1.777, "bond_order": 0.6, "charge": -0.58, "hydrogen_bonds_accepted": 0, "angle_from_the_leaving_atom": 137}, {"atoms": "Ge2–F4", "group": "F", "length_ang": 1.77, "bond_order": 0.6, "charge": -0.59, "hydrogen_bonds_accepted": 0, "angle_from_the_leaving_atom": 113}, {"atoms": "Ge2–F7", "group": "F", "length_ang": 1.806, "bond_order": 0.55, "charge": -0.61, "hydrogen_bonds_accepted": 0, "angle_from_the_leaving_atom": 90}, {"atoms": "Ge2–O10", "group": "OH₂", "length_ang": 3.214, "bond_order": 0.03, "charge": -0.7, "hydrogen_bonds_accepted": 1, "angle_from_the_leaving_atom": 71}], "other_changing_bonds": [{"atoms": "O8–H18", "length_ang": 1.073, "bond_order": 0.57}, {"atoms": "O9–H18", "length_ang": 1.407, "bond_order": 0.26}]}, {"point": "intermediate 2", "what": "an adduct", "molecules": "GeSiH₅O₂F₄⁻ + H₃O⁺ + H₂O", "free_energy_at_25_C_kJ_per_mol": {"ωB97M-V": -42.6, "PBE0-D3(BJ)": -30.9, "r²SCAN-D4": -52.3, "LC-ωPBE-D3(BJ)": -36.0, "ωB97M-V in C-PCM": -28.8}, "energy_without_thermal_terms_by_ωB97M-V_kJ_per_mol": -116.7, "centre": "Ge2", "centre's_charge": 1.85, "centre's_neighbours": [{"atoms": "Ge2–O5", "group": "O(Si), which leaves", "length_ang": 1.879, "bond_order": 0.54, "charge": -0.94, "hydrogen_bonds_accepted": 1}, {"atoms": "Ge2–F1", "group": "F", "length_ang": 1.815, "bond_order": 0.54, "charge": -0.62, "hydrogen_bonds_accepted": 0, "angle_from_the_leaving_atom": 173}, {"atoms": "Ge2–F3", "group": "F", "length_ang": 1.812, "bond_order": 0.53, "charge": -0.62, "hydrogen_bonds_accepted": 0, "angle_from_the_leaving_atom": 90}, {"atoms": "Ge2–F4", "group": "F", "length_ang": 1.821, "bond_order": 0.52, "charge": -0.61, "hydrogen_bonds_accepted": 0, "angle_from_the_leaving_atom": 89}, {"atoms": "Ge2–F7", "group": "F", "length_ang": 1.805, "bond_order": 0.55, "charge": -0.62, "hydrogen_bonds_accepted": 0, "angle_from_the_leaving_atom": 94}, {"atoms": "Ge2–O10", "group": "OH₂", "length_ang": 2.033, "bond_order": 0.38, "charge": -0.68, "hydrogen_bonds_accepted": 0, "angle_from_the_leaving_atom": 87}]}, {"point": "saddle 2", "what": "Between the two ends of its descents, H16 moves from O8 to O5.", "unstable_mode_per_cm": "439i", "that_mode_mostly_changes": ["O8–H16", "O5–H16"], "free_energy_at_25_C_kJ_per_mol": {"ωB97M-V": -51.3, "PBE0-D3(BJ)": -40.7, "r²SCAN-D4": -62.3, "LC-ωPBE-D3(BJ)": -45.7, "ωB97M-V in C-PCM": -43.0}, "energy_without_thermal_terms_by_ωB97M-V_kJ_per_mol": -116.7, "note": "By ωB97M-V, with the thermal terms, it lies under a neighbouring minimum, and so is no barrier from that side.", "centre": "Ge2", "centre's_charge": 1.86, "centre's_neighbours": [{"atoms": "Ge2–O5", "group": "OH(Si), which leaves", "length_ang": 1.914, "bond_order": 0.48, "charge": -0.88, "hydrogen_bonds_accepted": 0}, {"atoms": "Ge2–F1", "group": "F", "length_ang": 1.808, "bond_order": 0.55, "charge": -0.61, "hydrogen_bonds_accepted": 0, "angle_from_the_leaving_atom": 173}, {"atoms": "Ge2–F3", "group": "F", "length_ang": 1.805, "bond_order": 0.54, "charge": -0.62, "hydrogen_bonds_accepted": 0, "angle_from_the_leaving_atom": 89}, {"atoms": "Ge2–F4", "group": "F", "length_ang": 1.815, "bond_order": 0.52, "charge": -0.61, "hydrogen_bonds_accepted": 0, "angle_from_the_leaving_atom": 88}, {"atoms": "Ge2–F7", "group": "F", "length_ang": 1.801, "bond_order": 0.55, "charge": -0.61, "hydrogen_bonds_accepted": 0, "angle_from_the_leaving_atom": 93}, {"atoms": "Ge2–O10", "group": "OH₂", "length_ang": 2.015, "bond_order": 0.39, "charge": -0.68, "hydrogen_bonds_accepted": 0, "angle_from_the_leaving_atom": 86}], "other_changing_bonds": [{"atoms": "O5–H16", "length_ang": 1.192, "bond_order": 0.42}, {"atoms": "O8–H16", "length_ang": 1.222, "bond_order": 0.4}]}, {"point": "intermediate 3", "what": "an adduct", "molecules": "GeSiH₆O₂F₄ + 2 H₂O", "free_energy_at_25_C_kJ_per_mol": {"ωB97M-V": -51.4, "PBE0-D3(BJ)": -39.3, "r²SCAN-D4": -59.1, "LC-ωPBE-D3(BJ)": -45.0, "ωB97M-V in C-PCM": -47.4}, "energy_without_thermal_terms_by_ωB97M-V_kJ_per_mol": -120.7, "centre": "Ge2", "centre's_charge": 1.87, "centre's_neighbours": [{"atoms": "Ge2–O5", "group": "OH(Si), which leaves", "length_ang": 1.964, "bond_order": 0.43, "charge": -0.83, "hydrogen_bonds_accepted": 0}, {"atoms": "Ge2–F1", "group": "F", "length_ang": 1.798, "bond_order": 0.56, "charge": -0.61, "hydrogen_bonds_accepted": 0, "angle_from_the_leaving_atom": 176}, {"atoms": "Ge2–F3", "group": "F", "length_ang": 1.796, "bond_order": 0.55, "charge": -0.61, "hydrogen_bonds_accepted": 0, "angle_from_the_leaving_atom": 88}, {"atoms": "Ge2–F4", "group": "F", "length_ang": 1.81, "bond_order": 0.53, "charge": -0.6, "hydrogen_bonds_accepted": 0, "angle_from_the_leaving_atom": 86}, {"atoms": "Ge2–F7", "group": "F", "length_ang": 1.797, "bond_order": 0.56, "charge": -0.61, "hydrogen_bonds_accepted": 0, "angle_from_the_leaving_atom": 90}, {"atoms": "Ge2–O10", "group": "OH₂", "length_ang": 1.992, "bond_order": 0.41, "charge": -0.67, "hydrogen_bonds_accepted": 0, "angle_from_the_leaving_atom": 88}]}, {"point": "saddle 3", "what": "Between the two ends of its descents, H20 moves from O8 to O10.", "unstable_mode_per_cm": "470i", "that_mode_mostly_changes": ["O8–H20", "O10–H20"], "free_energy_at_25_C_kJ_per_mol": {"ωB97M-V": -35.4, "PBE0-D3(BJ)": -24.6, "r²SCAN-D4": -46.1, "LC-ωPBE-D3(BJ)": -29.4, "ωB97M-V in C-PCM": -30.4}, "energy_without_thermal_terms_by_ωB97M-V_kJ_per_mol": -97.5, "note": "By ωB97M-V, with the thermal terms, it lies under a neighbouring minimum, and so is no barrier from that side.", "centre": "Ge2", "centre's_charge": 1.86, "centre's_neighbours": [{"atoms": "Ge2–O5", "group": "OH(Si), which leaves", "length_ang": 2.038, "bond_order": 0.35, "charge": -0.8, "hydrogen_bonds_accepted": 0}, {"atoms": "Ge2–F1", "group": "F", "length_ang": 1.803, "bond_order": 0.54, "charge": -0.62, "hydrogen_bonds_accepted": 0, "angle_from_the_leaving_atom": 88}, {"atoms": "Ge2–F3", "group": "F", "length_ang": 1.808, "bond_order": 0.54, "charge": -0.62, "hydrogen_bonds_accepted": 0, "angle_from_the_leaving_atom": 88}, {"atoms": "Ge2–F4", "group": "F", "length_ang": 1.807, "bond_order": 0.54, "charge": -0.6, "hydrogen_bonds_accepted": 0, "angle_from_the_leaving_atom": 83}, {"atoms": "Ge2–F7", "group": "F", "length_ang": 1.818, "bond_order": 0.53, "charge": -0.58, "hydrogen_bonds_accepted": 1, "angle_from_the_leaving_atom": 177}, {"atoms": "Ge2–O8", "group": "OH", "length_ang": 1.885, "bond_order": 0.54, "charge": -0.76, "hydrogen_bonds_accepted": 1, "angle_from_the_leaving_atom": 87}], "other_changing_bonds": [{"atoms": "O8–H20", "length_ang": 1.23, "bond_order": 0.39}, {"atoms": "O10–H20", "length_ang": 1.186, "bond_order": 0.44}]}, {"point": "intermediate 4", "what": "an adduct", "molecules": "GeSiH₅O₂F₄⁻ + H₃O⁺ + H₂O", "free_energy_at_25_C_kJ_per_mol": {"ωB97M-V": -26.5, "PBE0-D3(BJ)": -15.7, "r²SCAN-D4": -36.4, "LC-ωPBE-D3(BJ)": -21.0, "ωB97M-V in C-PCM": -11.3}, "energy_without_thermal_terms_by_ωB97M-V_kJ_per_mol": -98.6, "centre": "Ge2", "centre's_charge": 1.86, "centre's_neighbours": [{"atoms": "Ge2–O5", "group": "OH(Si), which leaves", "length_ang": 2.064, "bond_order": 0.34, "charge": -0.8, "hydrogen_bonds_accepted": 0}, {"atoms": "Ge2–F1", "group": "F", "length_ang": 1.832, "bond_order": 0.5, "charge": -0.59, "hydrogen_bonds_accepted": 1, "angle_from_the_leaving_atom": 87}, {"atoms": "Ge2–F3", "group": "F", "length_ang": 1.814, "bond_order": 0.53, "charge": -0.62, "hydrogen_bonds_accepted": 0, "angle_from_the_leaving_atom": 88}, {"atoms": "Ge2–F4", "group": "F", "length_ang": 1.799, "bond_order": 0.56, "charge": -0.61, "hydrogen_bonds_accepted": 0, "angle_from_the_leaving_atom": 175}, {"atoms": "Ge2–F7", "group": "F", "length_ang": 1.814, "bond_order": 0.53, "charge": -0.6, "hydrogen_bonds_accepted": 0, "angle_from_the_leaving_atom": 81}, {"atoms": "Ge2–O8", "group": "OH", "length_ang": 1.857, "bond_order": 0.59, "charge": -0.81, "hydrogen_bonds_accepted": 1, "angle_from_the_leaving_atom": 88}]}, {"point": "saddle 4", "what": "Between the two ends of its descents, Ge2–O5 breaks.", "unstable_mode_per_cm": "65i", "that_mode_mostly_changes": ["Ge2–O5"], "free_energy_at_25_C_kJ_per_mol": {"ωB97M-V": -6.8, "PBE0-D3(BJ)": -1.6, "r²SCAN-D4": -17.0, "LC-ωPBE-D3(BJ)": -3.5, "ωB97M-V in C-PCM": -0.2}, "energy_without_thermal_terms_by_ωB97M-V_kJ_per_mol": -71.2, "centre": "Ge2", "centre's_charge": 1.9, "centre's_neighbours": [{"atoms": "Ge2–O5", "group": "OH(Si), which leaves", "length_ang": 2.98, "bond_order": 0.05, "charge": -0.86, "hydrogen_bonds_accepted": 1}, {"atoms": "Ge2–F1", "group": "F", "length_ang": 1.803, "bond_order": 0.55, "charge": -0.61, "hydrogen_bonds_accepted": 0, "angle_from_the_leaving_atom": 87}, {"atoms": "Ge2–F3", "group": "F", "length_ang": 1.811, "bond_order": 0.55, "charge": -0.61, "hydrogen_bonds_accepted": 0, "angle_from_the_leaving_atom": 84}, {"atoms": "Ge2–F4", "group": "F", "length_ang": 1.768, "bond_order": 0.6, "charge": -0.59, "hydrogen_bonds_accepted": 0, "angle_from_the_leaving_atom": 171}, {"atoms": "Ge2–F7", "group": "F", "length_ang": 1.786, "bond_order": 0.59, "charge": -0.58, "hydrogen_bonds_accepted": 0, "angle_from_the_leaving_atom": 66}, {"atoms": "Ge2–O8", "group": "OH", "length_ang": 1.813, "bond_order": 0.68, "charge": -0.8, "hydrogen_bonds_accepted": 1, "angle_from_the_leaving_atom": 78}]}, {"point": "the products' complex", "molecules": "GeH₄O₂F₄ + SiH₄O + H₂O", "free_energy_at_25_C_kJ_per_mol": {"ωB97M-V": -50.4, "PBE0-D3(BJ)": -39.4, "r²SCAN-D4": -57.1, "LC-ωPBE-D3(BJ)": -43.7, "ωB97M-V in C-PCM": -44.2}, "energy_without_thermal_terms_by_ωB97M-V_kJ_per_mol": -119.6, "centre": "Ge2", "centre's_charge": 1.88, "centre's_neighbours": [{"atoms": "Ge2–O5", "group": "OH(Si), which leaves", "length_ang": 3.894, "bond_order": 0, "charge": -0.87, "hydrogen_bonds_accepted": 1}, {"atoms": "Ge2–F1", "group": "F", "length_ang": 1.796, "bond_order": 0.55, "charge": -0.61, "hydrogen_bonds_accepted": 0}, {"atoms": "Ge2–F3", "group": "F", "length_ang": 1.796, "bond_order": 0.56, "charge": -0.61, "hydrogen_bonds_accepted": 0}, {"atoms": "Ge2–F4", "group": "F", "length_ang": 1.802, "bond_order": 0.54, "charge": -0.62, "hydrogen_bonds_accepted": 0}, {"atoms": "Ge2–F7", "group": "F", "length_ang": 1.796, "bond_order": 0.56, "charge": -0.61, "hydrogen_bonds_accepted": 0}, {"atoms": "Ge2–O8", "group": "OH₂", "length_ang": 1.982, "bond_order": 0.42, "charge": -0.68, "hydrogen_bonds_accepted": 0}, {"atoms": "Ge2–O10", "group": "OH₂", "length_ang": 1.995, "bond_order": 0.41, "charge": -0.67, "hydrogen_bonds_accepted": 0}]}], "barrier": {"at_25_C_kJ_per_mol": {"ωB97M-V": 44.6, "PBE0-D3(BJ)": 37.8, "r²SCAN-D4": 42.1, "LC-ωPBE-D3(BJ)": 41.5, "ωB97M-V in C-PCM": 47.2}, "range_over_the_methods_kJ_per_mol": 9.4, "that_range_as_percent_of_ωB97M-V's_barrier": 21, "by_ωB97M-V_it_runs": "from intermediate 3 to saddle 4", "its_parts_by_ωB97M-V_kJ_per_mol": {"energy_in_a_vacuum": 3.2, "the_continuum": 46.3, "zero_point_energy": -3.2, "thermal_enthalpy": -0.8, "minus_T_times_entropy": -0.7}, "the_same_rise_by_the_structures'_B3LYP-D4_kJ_per_mol": 40.7}, "rates": [{"celsius": 25, "barrier_by_ωB97M-V_kJ_per_mol": 44.6, "log10_of_the_rate_per_second_with_1_mol_per_L_of_etchant": {"ωB97M-V": 5.0, "PBE0-D3(BJ)": 6.2, "r²SCAN-D4": 5.4, "LC-ωPBE-D3(BJ)": 5.5, "ωB97M-V in C-PCM": 4.5}}, {"celsius": 80, "barrier_by_ωB97M-V_kJ_per_mol": 45.1, "log10_of_the_rate_per_second_with_1_mol_per_L_of_etchant": {"ωB97M-V": 6.2, "PBE0-D3(BJ)": 6.7, "r²SCAN-D4": 6.6, "LC-ωPBE-D3(BJ)": 6.7, "ωB97M-V in C-PCM": 5.8}}], "no_reactants'_complex": "By ωB97M-V at 25 °C, the lowest that was found lies above both the separate reactants and a saddle or held point that leads on from it, so it's left out, and the path starts from the separate reactants.", "another_path": {"mechanism": "associative: the centre takes a new group, and the bond breaks afterwards", "points": [{"point": "held point 2", "what": "No lower saddle was found for this part, in which Ge2–O9 forms. In its place this is the structure relaxed with Ge2–O9 held apart, from which DFT falls to the bonded side when it's let go.", "force_left_on_that_bond_eV_per_ang": 0.01, "free_energy_at_25_C_kJ_per_mol": {"ωB97M-V": 32.2, "PBE0-D3(BJ)": 33.1, "r²SCAN-D4": 29.2, "LC-ωPBE-D3(BJ)": 32.8, "ωB97M-V in C-PCM": 37.5}, "energy_without_thermal_terms_by_ωB97M-V_kJ_per_mol": -19.9, "centre": "Ge2", "centre's_charge": 2.0, "centre's_neighbours": [{"atoms": "Ge2–O5", "group": "O(Si), which leaves", "length_ang": 1.71, "bond_order": 0.84, "charge": -0.95, "hydrogen_bonds_accepted": 0}, {"atoms": "Ge2–F1", "group": "F", "length_ang": 1.733, "bond_order": 0.67, "charge": -0.54, "hydrogen_bonds_accepted": 0, "angle_from_the_leaving_atom": 113}, {"atoms": "Ge2–F3", "group": "F", "length_ang": 1.728, "bond_order": 0.68, "charge": -0.54, "hydrogen_bonds_accepted": 0, "angle_from_the_leaving_atom": 113}, {"atoms": "Ge2–F4", "group": "F", "length_ang": 1.726, "bond_order": 0.68, "charge": -0.54, "hydrogen_bonds_accepted": 0, "angle_from_the_leaving_atom": 111}, {"atoms": "Ge2–O9", "group": "OH₂", "length_ang": 3.46, "bond_order": 0, "charge": -0.77, "hydrogen_bonds_accepted": 1, "angle_from_the_leaving_atom": 80}]}, {"point": "intermediate 5", "what": "an adduct", "molecules": "GeSiH₅O₂F₃ + HF + 2 H₂O", "free_energy_at_25_C_kJ_per_mol": {"ωB97M-V": -13.6, "PBE0-D3(BJ)": -11.6, "r²SCAN-D4": -21.7, "LC-ωPBE-D3(BJ)": -12.3, "ωB97M-V in C-PCM": -7.1}, "energy_without_thermal_terms_by_ωB97M-V_kJ_per_mol": -72.0, "centre": "Ge2", "centre's_charge": 1.91, "centre's_neighbours": [{"atoms": "Ge2–O5", "group": "O(Si), which leaves", "length_ang": 1.779, "bond_order": 0.71, "charge": -0.96, "hydrogen_bonds_accepted": 1}, {"atoms": "Ge2–F1", "group": "F", "length_ang": 1.762, "bond_order": 0.62, "charge": -0.57, "hydrogen_bonds_accepted": 0, "angle_from_the_leaving_atom": 119}, {"atoms": "Ge2–F3", "group": "F", "length_ang": 1.764, "bond_order": 0.62, "charge": -0.57, "hydrogen_bonds_accepted": 0, "angle_from_the_leaving_atom": 118}, {"atoms": "Ge2–F4", "group": "F", "length_ang": 1.804, "bond_order": 0.56, "charge": -0.6, "hydrogen_bonds_accepted": 0, "angle_from_the_leaving_atom": 95}, {"atoms": "Ge2–O9", "group": "OH₂", "length_ang": 1.94, "bond_order": 0.47, "charge": -0.69, "hydrogen_bonds_accepted": 0, "angle_from_the_leaving_atom": 93}], "imaginary_modes_counted_as_real_per_cm": ["89i"]}, {"point": "saddle 5", "what": "Between the two ends of its descents, Ge2–F7 forms and H14 moves from F7 to O10.", "unstable_mode_per_cm": "35i", "that_mode_mostly_changes": ["Ge2–F7"], "free_energy_at_25_C_kJ_per_mol": {"ωB97M-V": -1.2, "PBE0-D3(BJ)": 6.0, "r²SCAN-D4": -4.9, "LC-ωPBE-D3(BJ)": 2.9, "ωB97M-V in C-PCM": 0.4}, "energy_without_thermal_terms_by_ωB97M-V_kJ_per_mol": -64.5, "centre": "Ge2", "centre's_charge": 1.9, "centre's_neighbours": [{"atoms": "Ge2–O5", "group": "O(Si), which leaves", "length_ang": 1.761, "bond_order": 0.74, "charge": -0.97, "hydrogen_bonds_accepted": 0}, {"atoms": "Ge2–F1", "group": "F", "length_ang": 1.759, "bond_order": 0.62, "charge": -0.58, "hydrogen_bonds_accepted": 0, "angle_from_the_leaving_atom": 114}, {"atoms": "Ge2–F3", "group": "F", "length_ang": 1.802, "bond_order": 0.56, "charge": -0.6, "hydrogen_bonds_accepted": 0, "angle_from_the_leaving_atom": 95}, {"atoms": "Ge2–F4", "group": "F", "length_ang": 1.766, "bond_order": 0.62, "charge": -0.57, "hydrogen_bonds_accepted": 0, "angle_from_the_leaving_atom": 137}, {"atoms": "Ge2–F7", "group": "FH", "length_ang": 3.188, "bond_order": 0, "charge": -0.57, "hydrogen_bonds_accepted": 0, "angle_from_the_leaving_atom": 70}, {"atoms": "Ge2–O9", "group": "OH₂", "length_ang": 1.973, "bond_order": 0.44, "charge": -0.68, "hydrogen_bonds_accepted": 0, "angle_from_the_leaving_atom": 86}], "other_changing_bonds": [{"atoms": "F7–H14", "length_ang": 0.997, "bond_order": 0.58}, {"atoms": "O10–H14", "length_ang": 1.459, "bond_order": 0.23}]}, "intermediate 2", "saddle 2", "intermediate 3", "saddle 3", "intermediate 4", "saddle 4", "the products' complex"], "barrier_at_25_C_kJ_per_mol": {"ωB97M-V": 44.6, "PBE0-D3(BJ)": 37.8, "r²SCAN-D4": 42.1, "LC-ωPBE-D3(BJ)": 41.5, "ωB97M-V in C-PCM": 47.2}}, "a_third_path": {"mechanism": "associative: the centre takes a new group, and the bond breaks afterwards", "points": [{"point": "held point 3", "what": "No lower saddle was found for this part, in which Ge2–O9 forms and H18 moves from O9 to O8. In its place this is the structure relaxed with Ge2–O9 held apart, from which DFT falls to the bonded side when it's let go.", "force_left_on_that_bond_eV_per_ang": 0.1, "free_energy_at_25_C_kJ_per_mol": {"ωB97M-V": 36.9, "PBE0-D3(BJ)": 38.4, "r²SCAN-D4": 37.8, "LC-ωPBE-D3(BJ)": 37.2, "ωB97M-V in C-PCM": 38.6}, "energy_without_thermal_terms_by_ωB97M-V_kJ_per_mol": -14.6, "centre": "Ge2", "centre's_charge": 2.0, "centre's_neighbours": [{"atoms": "Ge2–O5", "group": "O(Si), which leaves", "length_ang": 1.72, "bond_order": 0.83, "charge": -0.95, "hydrogen_bonds_accepted": 1}, {"atoms": "Ge2–F1", "group": "F", "length_ang": 1.727, "bond_order": 0.68, "charge": -0.53, "hydrogen_bonds_accepted": 0, "angle_from_the_leaving_atom": 112}, {"atoms": "Ge2–F3", "group": "F", "length_ang": 1.728, "bond_order": 0.69, "charge": -0.54, "hydrogen_bonds_accepted": 0, "angle_from_the_leaving_atom": 111}, {"atoms": "Ge2–F4", "group": "F", "length_ang": 1.729, "bond_order": 0.68, "charge": -0.54, "hydrogen_bonds_accepted": 0, "angle_from_the_leaving_atom": 114}, {"atoms": "Ge2–O9", "group": "OH₂", "length_ang": 3.457, "bond_order": 0, "charge": -0.72, "hydrogen_bonds_accepted": 1, "angle_from_the_leaving_atom": 69}]}, {"point": "intermediate 6", "what": "an adduct", "molecules": "GeSiH₄O₂F₃⁻ + F⁻ + 2 H₃O⁺", "free_energy_at_25_C_kJ_per_mol": {"ωB97M-V": -11.5, "PBE0-D3(BJ)": -13.0, "r²SCAN-D4": -26.5, "LC-ωPBE-D3(BJ)": -13.4, "ωB97M-V in C-PCM": -2.4}, "energy_without_thermal_terms_by_ωB97M-V_kJ_per_mol": -73.4, "centre": "Ge2", "centre's_charge": 1.88, "centre's_neighbours": [{"atoms": "Ge2–O5", "group": "O(Si), which leaves", "length_ang": 1.802, "bond_order": 0.67, "charge": -0.95, "hydrogen_bonds_accepted": 1}, {"atoms": "Ge2–F1", "group": "F", "length_ang": 1.833, "bond_order": 0.51, "charge": -0.62, "hydrogen_bonds_accepted": 0, "angle_from_the_leaving_atom": 91}, {"atoms": "Ge2–F3", "group": "F", "length_ang": 1.775, "bond_order": 0.61, "charge": -0.58, "hydrogen_bonds_accepted": 0, "angle_from_the_leaving_atom": 118}, {"atoms": "Ge2–F4", "group": "F", "length_ang": 1.81, "bond_order": 0.54, "charge": -0.62, "hydrogen_bonds_accepted": 0, "angle_from_the_leaving_atom": 91}, {"atoms": "Ge2–O9", "group": "OH", "length_ang": 1.805, "bond_order": 0.69, "charge": -0.81, "hydrogen_bonds_accepted": 1, "angle_from_the_leaving_atom": 121}]}, {"point": "saddle 6", "what": "Between the two ends of its descents, H14 moves from F7 to O9 and H15 moves from O8 to F7.", "unstable_mode_per_cm": "242i", "that_mode_mostly_changes": ["O9–H14", "F7–H14", "F7–H15"], "free_energy_at_25_C_kJ_per_mol": {"ωB97M-V": 0.1, "PBE0-D3(BJ)": 0.6, "r²SCAN-D4": -13.5, "LC-ωPBE-D3(BJ)": 0.2, "ωB97M-V in C-PCM": 13.2}, "energy_without_thermal_terms_by_ωB97M-V_kJ_per_mol": -56.3, "centre": "Ge2", "centre's_charge": 1.88, "centre's_neighbours": [{"atoms": "Ge2–O5", "group": "O(Si), which leaves", "length_ang": 1.806, "bond_order": 0.66, "charge": -0.95, "hydrogen_bonds_accepted": 1}, {"atoms": "Ge2–F1", "group": "F", "length_ang": 1.809, "bond_order": 0.55, "charge": -0.62, "hydrogen_bonds_accepted": 0, "angle_from_the_leaving_atom": 91}, {"atoms": "Ge2–F3", "group": "F", "length_ang": 1.824, "bond_order": 0.52, "charge": -0.61, "hydrogen_bonds_accepted": 0, "angle_from_the_leaving_atom": 92}, {"atoms": "Ge2–F4", "group": "F", "length_ang": 1.772, "bond_order": 0.62, "charge": -0.57, "hydrogen_bonds_accepted": 0, "angle_from_the_leaving_atom": 121}, {"atoms": "Ge2–O9", "group": "OH₂", "length_ang": 1.822, "bond_order": 0.65, "charge": -0.75, "hydrogen_bonds_accepted": 0, "angle_from_the_leaving_atom": 116}], "other_changing_bonds": [{"atoms": "F7–H14", "length_ang": 1.14, "bond_order": 0.41}, {"atoms": "F7–H15", "length_ang": 1.44, "bond_order": 0.2}, {"atoms": "O8–H15", "length_ang": 1.04, "bond_order": 0.62}, {"atoms": "O9–H14", "length_ang": 1.215, "bond_order": 0.41}], "other_imaginary_modes_counted_as_real_per_cm": ["59i"]}, "intermediate 5", "saddle 5", "intermediate 2", "saddle 2", "intermediate 3", "saddle 3", "intermediate 4", "saddle 4", "the products' complex"], "barrier_at_25_C_kJ_per_mol": {"ωB97M-V": 44.6, "PBE0-D3(BJ)": 38.4, "r²SCAN-D4": 42.1, "LC-ωPBE-D3(BJ)": 41.5, "ωB97M-V in C-PCM": 47.2}}, "net_reaction": {"about": "That bond's reaction with the neutral reagent, between separate molecules in the continuum with no explicit water, each at 1 mol/L but for water, which is pure. Against eight measured equilibria, ωB97M-V's net reactions are 28 kJ/mol (109%) too favourable for the four in which HF replaces a borate's OH, and 6 (47%) off on average for the rest. Against the NBS tables (Wagman et al., J. Phys. Chem. Ref. Data 11, Suppl. 2, 1982), ωB97M-V in SMD hydrates a lone HF 14 kJ/mol (43%) too weakly, and a water 4 kJ/mol (16%) too strongly, which by itself makes the side with HF too high.", "smiles": "F + [F][Ge]([F])([F])[O][SiH3] >> O[SiH3] + [F][Ge]([F])([F])[F]", "free_energy_at_25_C_kJ_per_mol": {"ωB97M-V": -3.0, "PBE0-D3(BJ)": -2.0, "r²SCAN-D4": -7.4, "LC-ωPBE-D3(BJ)": -0.4, "CCSD(T)": 1.3, "ωB97M-V in C-PCM": 3.7}, "energy_without_thermal_terms_by_ωB97M-V_kJ_per_mol": 1.5}, "other_saddles_or_held_points": {"about": "These are the structures' own B3LYP-D4 energies, with no thermal terms, above the separate reactants. None is on the paths above.", "list": [{"between": ["the products' complex", "intermediate 3"], "is_a_saddle": true, "energy_kJ_per_mol": -66.0, "changing_bonds_ang": ["Ge–O 3.20", "O–H 1.47", "O–H 1.05"]}, {"between": ["intermediate 5", "an adduct"], "is_a_saddle": true, "energy_kJ_per_mol": -56.0, "changing_bonds_ang": ["Ge–O 3.23", "F–H 1.14", "O–H 1.21"]}, {"between": ["intermediate 4", "an adduct"], "is_a_saddle": true, "energy_kJ_per_mol": -43.8, "changing_bonds_ang": ["Ge–F 3.11", "F–H 1.00", "O–H 1.46"]}, {"between": ["an adduct", "an adduct"], "is_a_saddle": true, "energy_kJ_per_mol": -35.1, "changing_bonds_ang": ["Ge–O 3.17", "O–H 1.03", "F–H 1.46"]}]}, "starts_in_the_search": 8012, "series": ["Ge–OSiH₃, with OH or F on the centre, in which what changes is the number of F groups on the centre", "GeF₃–OSiH₃ with each etchant"], "structures_ang": {"the separate cluster": ["F -0.963 -2.183 -0.340", "Ge 0.368 -1.217 -0.880", "F 1.798 -2.154 -0.629", "F 0.198 -1.059 -2.593", "O 0.482 0.303 -0.101", "Si -0.317 1.358 0.927", "H 0.703 2.332 1.366", "H -1.404 2.023 0.177", "H -0.863 0.598 2.072"], "held point 1": ["F -1.955 1.805 -0.364", "Ge -0.261 2.140 -0.264", "F -0.080 3.804 -0.701", "F 0.512 1.259 -1.532", "O 0.442 1.840 1.266", "Si 0.131 1.223 2.792", "F -0.897 -0.991 0.805", "O -1.667 -1.366 -1.439", "O 0.733 -1.864 -2.491", "O 1.751 -1.438 0.037", "H 0.645 2.233 3.743", "H -1.323 1.036 2.974", "H 0.869 -0.046 2.943", "H -1.266 -1.135 -0.152", "H -0.822 -1.561 -1.939", "H -2.025 -0.550 -1.824", "H 1.217 -1.755 -1.635", "H 0.876 -2.786 -2.753", "H 2.244 -0.606 0.098", "H 0.879 -1.241 0.435"], "intermediate 1": ["F -2.135 -1.926 0.536", "Ge -0.417 -1.747 -0.013", "F 1.284 -1.671 -0.654", "F -0.998 -1.221 -1.610", "O -0.083 -0.477 1.204", "Si -0.953 -0.125 2.595", "F -0.153 -3.459 0.335", "O -1.042 1.611 -1.861", "O 2.767 0.502 -1.341", "O 0.848 1.661 -0.150", "H -1.203 -1.361 3.367", "H -2.228 0.546 2.259", "H -0.088 0.798 3.363", "H 0.577 0.917 0.459", "H -1.868 2.010 -1.544", "H -1.218 0.651 -1.905", "H 2.803 0.667 -2.297", "H 2.365 -0.388 -1.242", "H 0.075 1.720 -0.836", "H 1.667 1.290 -0.666"], "saddle 1": ["F 1.709 0.531 -2.376", "Ge 0.083 1.055 -1.745", "F -0.656 -0.061 -2.914", "F 0.246 2.663 -2.464", "O 0.705 0.975 -0.062", "Si 2.231 0.563 0.470", "F -1.571 1.411 -1.112", "O -1.923 -1.345 1.299", "O -1.148 0.925 1.920", "O -0.330 -1.920 -0.600", "H 2.573 -0.830 0.104", "H 2.164 0.680 1.946", "H 3.254 1.495 -0.054", "H -0.513 1.094 1.177", "H -1.282 -1.633 0.540", "H -1.806 -1.960 2.045", "H -1.851 1.587 1.828", "H -1.627 -0.362 1.612", "H -0.721 -2.466 -1.301", "H 0.463 -2.401 -0.313"], "intermediate 2": ["F 2.526 1.952 -0.656", "Ge 0.933 1.412 0.029", "F 1.771 0.175 1.055", "F 0.068 2.533 -1.115", "O -0.725 0.699 0.551", "Si -2.223 1.361 0.241", "F 0.964 2.652 1.340", "O -0.668 -1.655 1.299", "O 0.812 -2.510 -0.647", "O 0.916 0.048 -1.479", "H -2.285 2.769 0.691", "H -3.182 0.547 1.028", "H -2.576 1.268 -1.194", "H -0.083 -2.103 0.599", "H -0.228 -1.750 2.163", "H -0.684 -0.613 1.030", "H 0.399 -3.138 -1.262", "H 1.674 -2.895 -0.413", "H 1.682 0.156 -2.069", "H 0.910 -0.909 -1.192"], "saddle 2": ["F 2.532 1.952 -0.675", "Ge 0.960 1.388 0.017", "F 1.784 0.152 1.043", "F 0.039 2.489 -1.094", "O -0.726 0.666 0.563", "Si -2.233 1.351 0.258", "F 0.969 2.616 1.335", "O -0.724 -1.630 1.302", "O 0.859 -2.502 -0.666", "O 0.916 0.029 -1.470", "H -2.248 2.754 0.719", "H -3.183 0.539 1.053", "H -2.578 1.259 -1.176", "H -0.127 -2.091 0.647", "H -0.317 -1.735 2.179", "H -0.707 -0.455 0.970", "H 0.476 -3.128 -1.303", "H 1.725 -2.871 -0.424", "H 1.654 0.150 -2.094", "H 0.931 -0.934 -1.185"], "intermediate 3": ["F 2.706 1.929 -0.523", "Ge 1.098 1.362 0.047", "F 1.810 0.099 1.107", "F 0.216 2.419 -1.128", "O -0.678 0.699 0.560", "Si -2.172 1.417 0.195", "F 1.020 2.590 1.358", "O -0.798 -1.672 1.304", "O 0.904 -2.521 -0.666", "O 1.128 -0.008 -1.398", "H -2.124 2.832 0.604", "H -3.154 0.659 1.000", "H -2.468 1.275 -1.245", "H -0.182 -2.125 0.678", "H -0.431 -1.817 2.191", "H -0.703 -0.301 0.924", "H 0.541 -3.108 -1.350", "H 1.758 -2.912 -0.415", "H 0.494 0.160 -2.117", "H 1.035 -0.978 -1.127"], "saddle 3": ["F 1.355 -0.248 0.430", "Ge 0.055 0.714 -0.367", "F -1.325 1.672 -1.036", "F 1.151 2.144 -0.510", "O -0.360 1.526 1.456", "Si 0.346 2.912 2.173", "F 0.488 0.063 -2.008", "O -1.152 -0.658 0.096", "O 1.211 -2.574 -2.148", "O -0.442 -2.950 -0.183", "H -0.293 2.998 3.502", "H 1.798 2.691 2.284", "H 0.018 4.081 1.337", "H 0.193 -2.921 -0.977", "H -1.194 -3.512 -0.439", "H -2.029 -0.517 -0.298", "H 0.964 -2.971 -2.998", "H -0.995 0.999 1.973", "H 1.028 -1.614 -2.244", "H -0.818 -1.834 -0.043"], "intermediate 4": ["F -1.162 -0.362 1.332", "Ge 0.639 -0.165 1.602", "F 2.443 -0.002 1.707", "F 0.415 0.060 3.372", "O 0.869 -0.593 -0.404", "Si 0.914 -2.136 -1.135", "F 0.784 -1.969 1.724", "O 0.473 1.623 1.132", "O -0.805 2.292 -0.885", "O -2.362 0.307 -0.980", "H 2.123 -2.844 -0.675", "H -0.323 -2.858 -0.790", "H 0.981 -1.851 -2.584", "H -2.002 -0.119 -0.169", "H -1.486 1.512 -1.010", "H 1.335 2.068 1.173", "H -0.243 2.046 -0.006", "H 0.887 0.192 -0.979", "H -1.306 3.109 -0.716", "H -2.175 -0.307 -1.707"], "saddle 4": ["F -1.545 -1.043 1.548", "Ge 0.196 -0.795 1.946", "F 1.985 -0.544 2.071", "F -0.027 -1.029 3.684", "O 0.732 -0.825 -0.985", "Si 1.970 0.110 -1.613", "F 0.526 -2.416 1.275", "O -0.016 0.953 1.513", "O -1.752 1.791 -0.123", "O -1.795 -0.114 -1.723", "H 1.431 1.485 -1.625", "H 3.174 0.021 -0.756", "H 2.304 -0.333 -2.987", "H -0.921 -0.518 -1.496", "H -2.603 1.909 0.336", "H 0.827 1.435 1.515", "H -1.851 0.989 -0.816", "H 0.880 -1.775 -0.844", "H -1.052 1.480 0.576", "H -2.463 -0.781 -1.495"], "the products' complex": ["F -1.000 -1.551 -0.756", "Ge -2.000 -1.024 0.639", "F -2.439 -2.705 1.096", "F -2.745 -0.319 2.121", "O 0.936 1.165 -0.685", "Si 1.431 1.899 -2.096", "F -3.480 -0.798 -0.353", "O -1.461 0.827 0.178", "O 1.970 -1.019 0.482", "O -0.343 -1.209 1.734", "H 2.755 2.538 -1.905", "H 0.402 2.918 -2.396", "H 1.518 0.909 -3.198", "H -0.511 0.974 -0.164", "H 1.435 0.390 -0.316", "H -1.621 1.466 0.895", "H 2.745 -0.923 1.061", "H 2.170 -1.769 -0.102", "H -0.306 -0.617 2.506", "H 0.545 -1.150 1.259"], "held point 2": ["F 3.175 -0.223 -2.102", "Ge 1.644 -0.607 -1.387", "F 1.931 -1.988 -0.388", "F 0.636 -1.129 -2.688", "O 0.944 0.707 -0.545", "Si 1.290 2.162 0.207", "F -1.444 1.044 1.772", "O -2.316 0.384 -0.804", "O -1.265 -2.105 -0.261", "O -0.333 -1.084 2.021", "H 0.124 3.039 -0.016", "H 1.518 1.912 1.644", "H 2.506 2.736 -0.413", "H 0.629 -0.985 1.951", "H -1.732 0.819 -1.444", "H -0.619 -1.567 1.192", "H -1.715 -1.272 -0.549", "H -1.972 -2.759 -0.158", "H -0.946 0.159 1.907", "H -2.052 0.758 0.061"], "intermediate 5": ["F 1.992 -1.584 -1.174", "Ge 1.122 -0.052 -1.212", "F 1.916 1.496 -1.505", "F 0.816 -0.240 -2.980", "O -0.601 -0.041 -0.773", "Si -1.935 0.282 -1.733", "F 1.132 -1.848 2.235", "O -1.111 -1.683 1.410", "O 1.685 0.172 0.631", "O 0.559 2.132 1.847", "H -3.067 0.423 -0.790", "H -2.190 -0.837 -2.667", "H -1.724 1.540 -2.484", "H -0.237 2.416 1.369", "H 0.146 -1.837 1.912", "H -1.445 -2.524 1.055", "H 1.251 0.969 1.107", "H 1.568 -0.619 1.223", "H -0.996 -1.090 0.629", "H 1.118 2.924 1.900"], "saddle 5": ["F 0.139 -3.200 -1.232", "Ge 0.475 -1.473 -1.232", "F -0.099 -1.215 -2.920", "F 2.148 -1.241 -1.750", "O -0.799 -0.501 -0.502", "Si -2.074 0.352 -1.136", "F 1.329 1.598 -1.236", "O 0.282 -0.030 2.402", "O 1.225 -1.630 0.586", "O 0.528 2.314 0.972", "H -2.740 0.991 0.022", "H -3.023 -0.559 -1.819", "H -1.614 1.391 -2.085", "H 0.982 1.890 -0.349", "H -0.636 -0.265 2.621", "H 0.763 -0.050 3.246", "H 2.196 -1.650 0.648", "H 0.866 -1.002 1.302", "H -0.331 2.765 0.931", "H 0.384 1.514 1.532"], "held point 3": ["F 0.666 -1.968 -1.079", "Ge -0.995 -1.793 -0.640", "F -1.887 -2.618 -1.868", "F -1.245 -2.674 0.827", "O -1.467 -0.142 -0.542", "Si -1.997 0.952 0.625", "F 1.930 -2.292 2.137", "O 2.159 1.154 -0.351", "O 0.944 -0.102 1.669", "O 0.347 1.300 -2.413", "H -3.298 1.462 0.140", "H -2.156 0.259 1.919", "H -1.008 2.044 0.697", "H 1.538 -1.392 1.949", "H 2.908 0.634 -0.680", "H 1.539 1.227 -1.119", "H 0.981 0.491 2.435", "H 1.410 0.375 0.925", "H 0.061 2.202 -2.627", "H -0.431 0.881 -2.004"], "intermediate 6": ["F 2.285 1.669 0.437", "Ge 0.611 1.458 -0.280", "F 0.936 2.833 -1.353", "F -1.044 1.307 -0.997", "O 1.044 -0.193 -0.859", "Si 2.525 -0.971 -0.767", "F -2.381 -1.600 0.596", "O -2.148 0.314 2.055", "O -0.147 1.716 1.337", "O -1.022 -1.733 -1.332", "H 2.915 -1.207 0.640", "H 3.570 -0.199 -1.474", "H 2.310 -2.269 -1.448", "H -1.679 -1.660 -0.426", "H -2.252 -0.514 1.399", "H -2.947 0.866 1.984", "H -1.342 0.889 1.763", "H 0.521 1.818 2.036", "H -0.239 -1.108 -1.203", "H -1.517 -1.415 -2.108"], "saddle 6": ["F -0.665 -0.339 -2.448", "Ge 0.637 -0.255 -1.196", "F 2.008 -0.226 0.007", "F 1.846 -0.334 -2.489", "O 0.012 1.333 -0.607", "Si 0.852 2.548 0.186", "F -2.373 -1.520 0.064", "O -2.536 0.943 -0.106", "O -0.077 -1.733 -0.405", "O 1.239 -2.511 1.723", "H 2.126 2.816 -0.515", "H 1.104 2.182 1.597", "H -0.032 3.735 0.127", "H -1.266 -1.666 -0.162", "H -2.538 -0.091 0.000", "H -2.793 1.343 0.747", "H -1.574 1.210 -0.303", "H 0.429 -2.051 0.411", "H 1.563 -3.425 1.670", "H 2.039 -1.961 1.697"]}, "run_times": ["search by a learned potential (OrbMol-v2) plus a model of solvation, 2 runs (11 to 20 atoms): 238 to 1,437 s each on 16 vCPUs (AMD EPYC).", "convergence of saddles, with the descents to their ends, by B3LYP-D4 in C-PCM water, in PySCF, 13 runs (20 atoms): 196 to 1,205 s each on 8 vCPUs (AMD EPYC, Intel Xeon).", "relaxation of the lowest candidates by B3LYP-D4 in C-PCM water, in PySCF, 9 runs (20 atoms): 213 to 482 s each on 8 vCPUs (AMD EPYC).", "vibrations by B3LYP-D4 in C-PCM water, in PySCF, 17 runs (20 atoms): 302 to 683 s each on 16 vCPUs (AMD EPYC, Intel Xeon).", "def2-TZVPD single points in PySCF, in four functionals in SMD water, and in ωB97M-V also in C-PCM and a vacuum, 26 runs (2 to 20 atoms): 11 to 827 s each on 4 vCPUs (AMD EPYC, Intel Xeon).", "search by a learned potential (OrbMol-v2) plus a model of solvation, 4 runs (2 to 9 atoms): 11 to 127 s each on 4 vCPUs (AMD EPYC).", "relaxation of the lowest candidates by B3LYP-D4 in C-PCM water, in PySCF, 5 runs (2 to 11 atoms): 12 to 457 s each on 4 vCPUs (AMD EPYC, Intel Xeon).", "vibrations by B3LYP-D4 in C-PCM water, in PySCF, 5 runs (2 to 11 atoms): 7 to 179 s each on 4 vCPUs (AMD EPYC)."]}